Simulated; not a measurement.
{"formula": "Sr2PdScO6", "space_group": "P2_1/c", "property": "relaxed structure and formation energy", "method": {"name": "r²SCAN", "program": "dft", "known_error": "On oxides and halides in our tests, it missed measured formation enthalpies by 0.07 eV per atom and volumes by 1% on average. Its competing phases and elements may have used any of our builds. Put on one zero, their energies agreed within 0.13 meV per atom in nine of ten, but about one magnetic run in fifty ended in another state."}, "notes": ["A learned potential took the relaxation's first steps, and DFT finished it. No distortion of lower symmetry was looked for, except any that an order of spins or orbitals brings, so the crystal may be unstable against one.", "The hull is built from a list of measured and predicted phases of these elements, in the same method. Most of those were relaxed by a learned potential and then loosely by DFT, which in a few left the potential's cell as it was.", "In our tests the cohesive energies of 22 transition metals missed by 0.4 eV per atom on average, and a compound carries its elements' errors in proportion.", "The states at the Fermi level are averaged over about 0.1 eV.", "A label such as O1 counts that element's sites, in the structure's order.", "Our list of phases has no other structure of this formula, so none was compared.", "Without a U, r²SCAN can turn an insulating oxide or halide with moments into a metal.", "r²SCAN can give a metal moments that are too large, or that the real one lacks, and can choose the wrong order."], "structure": {"cell": {"a": 5.65, "b": 5.626, "c": 9.758, "beta": 125.28}, "sites": [["Sr", "4e", 0.2469, 0.0176, 0.7497], ["Pd", "2a", 0, 0, 0], ["Sc", "2d", 0.5, 0, 0.5], ["O", "4e", 0.1932, 0.2314, 0.4741], ["O", "4e", 0.2412, 0.7203, 0.4738], ["O", "4e", 0.294, 0.0049, 0.2439]], "relaxed_in": "r²SCAN", "before_relaxation": {"source": "a calculated one from the Alexandria database", "space_group": "P2_1/c", "cell": {"a": 5.71, "b": 5.701, "c": 9.868, "beta": 125.21}, "sites": [["Sr", "4e", 0.2456, 0.0246, 0.7495], ["Pd", "2a", 0, 0, 0], ["Sc", "2d", 0.5, 0, 0.5], ["O", "4e", 0.1842, 0.2241, 0.4703], ["O", "4e", 0.2445, 0.7153, 0.4699], ["O", "4e", 0.3023, 0.0083, 0.245]]}}, "values": {"formation_energy_eV_per_atom": -2.405, "energy_above_hull_meV_per_atom": 7, "cohesive_energy_eV_per_atom": 5.28, "band_gap_eV": 0.0, "states_at_fermi_level_per_eV_per_atom": 0.44, "unenhanced_sommerfeld_coefficient_mJ_per_K2_per_mol_of_atoms": 1.04, "density_g_per_cm3": 5.54, "volume_Å3_per_atom": 12.66, "magnetic_order": "ferromagnetic", "kind_of_order_is_decided_in_this_method": true, "net_moment_μB_per_formula_unit": 1.0, "dimensions_of_bonding": 3, "is_polar": false, "nearest_neighbours_Å": {"Pd–O": 1.96, "Sc–O": 2.06, "Sr–O": 2.56}, "neighbours": {"Sr": "12 O at 2.56 to 3.16 Å [distorted SrO₁₂ cuboctahedron]", "Pd": "6 O at 1.96 Å [PdO₆ octahedron]", "Sc": "6 O at 2.06 Å [ScO₆ octahedron]", "O1": "1 Pd at 1.96 Å, 1 Sc at 2.06 Å (Pd–O–Sc 164°) and 4 Sr (3 at 2.58 to 2.80 and 1 at 3.16 Å)", "O2": "1 Pd at 1.96 Å, 1 Sc at 2.06 Å (Pd–O–Sc 164°) and 4 Sr at 2.58 to 3.15 Å", "O3": "1 Pd at 1.96 Å, 1 Sc at 2.06 Å (Pd–O–Sc 164°) and 4 Sr at 2.56 to 3.10 Å"}, "shortest_distances_of_other_pairs_Å": {"Sr–Pd": 3.37, "Sr–Sc": 3.37, "Sr–Sr": 3.96, "Pd–Sc": 3.98}, "lowest_mixture_of_other_formulas": [{"formula": "Sr7Pd4O15", "space_group": "Pc", "share_of_atoms": 0.65, "formation_energy_eV_per_atom": -1.985, "structure_is_by_analogy": true}, {"formula": "Sc2O3", "space_group": "Ia-3", "share_of_atoms": 0.25, "formation_energy_eV_per_atom": -3.857, "structure_is_from": "the Materials Project"}, {"formula": "SrO2", "space_group": "C2/c", "share_of_atoms": 0.075, "formation_energy_eV_per_atom": -2.097, "structure_is_from": "OQMD"}, {"formula": "O2", "space_group": "C2/m", "share_of_atoms": 0.025, "formation_energy_eV_per_atom": -0.028, "structure_is_from": "the Materials Project"}], "energy_above_that_mixture_meV_per_atom": 7}, "notes_on_the_results": {"notes": ["Through its 12 O, Sr shares faces with 6 Sr, 4 Pd and 4 Sc, and corners with 12 Sr. Through its 6 O, Pd shares faces with 8 Sr, and corners with 6 Sc. Through its 6 O, Sc shares faces with 8 Sr, and corners with 6 Pd.", "The formation energy is relative to fcc Sr (ferromagnetic in r²SCAN, unlike the real metal; the moments lower that metal by about 8 meV per Sr atom), fcc Pd (ferromagnetic in r²SCAN, unlike the real metal; the moments lower that metal by about 10 meV per Pd atom), hcp Sc (ferromagnetic in r²SCAN, unlike the real metal; the moments lower that metal by about 40 meV per Sc atom) and O₂ molecules.", "The SrO₂ in the mixture lies 9 meV per atom below a measured form, which is in space group I4/mmm (COD 1010114)."]}, "run_times": {"relaxation_and_ground_state": ["The learned potential PET-MAD, first guess at the structure, which DFT may not use (20 atoms): 11 s on 4 vCPUs (Intel Xeon).", "r²SCAN single point (20 atoms, 36 k-points, spin-polarised): 24 s on 4 vCPUs (AMD EPYC).", "r²SCAN single point, 18 runs: from 8 s (20 atoms, 120 k-points, light settings) to 4.3 min (80 atoms, 120 k-points, spin-polarised) on 16 vCPUs (AMD EPYC), summing to 15 min.", "r²SCAN relaxation, 4 runs (spin-polarised): from 31 s (20 atoms, 150 k-points, 4 steps) to 2.0 min (40 atoms, 240 k-points, 2 steps) on 16 vCPUs (AMD EPYC), summing to 5.8 min.", "r²SCAN single point with band energies, 2 runs (20 atoms, 480 k-points, spin-polarised): 56 s (bands at 73 k-points) and 59 s (bands at 266 k-points) on 16 vCPUs (AMD EPYC).", "Together these used 6.0 vCPU-hours."]}}